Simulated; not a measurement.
{"formula": "SrLaO2I", "space_group": "Cmcm", "property": "band gap", "method": {"name": "HSE06, without phonons or spin–orbit coupling, but for the values that name the coupling", "program": "dft", "known_error": "In our tests on crystals other than halides to which it gave 4 to 6 eV, HSE06 missed 14 measured band gaps by 0.4 eV on average, nearly always too narrow, and 28 edges of absorption by as much, either way."}, "notes": ["The change that spin–orbit coupling makes to the gap is from HSE06 made self-consistent with it.", "Coordinates of k are in the reciprocal axes of the conventional cell."], "caution": "The crystal's structure or ground state is in some doubt; see the notes after the results.", "values": {"band_gap_eV": 4.56, "gap_type": "indirect, but nearly direct", "valence_top_at": "Γ", "conduction_bottom_at": "zone-boundary point k = (0, 1, 0)", "least_direct_gap_eV": 4.59, "least_direct_gap_at": "Γ", "band_gap_with_spin_orbit_eV": 4.4, "gap_type_with_spin_orbit": "indirect", "least_direct_gap_with_spin_orbit_eV": 4.43}, "structure": {"cell": {"a": 5.979, "b": 13.464, "c": 5.952}, "sites": [["Sr", "4c", 0, 0.0826, 0.25], ["La", "4c", 0, 0.4222, 0.25], ["O", "8e", 0.2629, 0, 0], ["I", "4c", 0, 0.7517, 0.25]], "relaxed_in": "r²SCAN+rVV10", "starting_structure": "a calculated one, made by putting other elements into a structure from the Materials Project or the Crystallography Open Database and relaxing it with the learned potential PET-OMat"}, "ground_state": {"method": "r²SCAN+rVV10", "program": "dft", "energy_above_hull_meV_per_atom": 0, "band_gap_eV": 3.78, "band_gap_with_spin_orbit_eV": 3.73, "magnetic_order": "none"}, "notes_on_the_results": {"notes": ["The remaining notes are on the crystal's structure and ground state.", "Learned potentials relaxed some other structures of this formula and put them higher, and DFT didn't calculate them, so one may still be lower."]}, "run_times": {"this_property": ["HSE06 single point with band energies, 2 runs (10 atoms): 9 s (3×3×3 k-mesh, bands at 1 k-point) and 16 s (36 k-points, bands at 5 k-points) on 16 vCPUs (AMD EPYC).", "HSE06+SOC single point with band energies (10 atoms, 3×3×3 k-mesh, bands at 1 k-point): 44 s on 16 vCPUs (AMD EPYC).", "Together these used 18 vCPU-minutes."]}}